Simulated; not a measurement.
{"formula": "Cu2MnAlTe4", "space_group": "I-42m", "property": "lattice thermal conductivity", "of": {"temperature_K": 600}, "method": {"name": "the phonons' Boltzmann equation with three-phonon, four-phonon and isotope scattering but none by electrons or spins, and wave-like tunnelling between branches, on forces from r²SCAN+rVV10", "program": "The DFT code, phono3py 4.13 and FourPhonon 1.3, with our own scripts for the force constants", "known_error": "In our tests near 300 K, some in PBEsol, crystals that were too anharmonic for this method or had imaginary modes came out at 0.3 to 4 times the measured value."}, "notes": ["The crystal is taken as perfectly ordered, and any mixing of its elements on one kind of site, as in a solid solution, would usually lower the conductivity, and greatly if their masses differ widely.", "The forces are those of the ferromagnetic state that was calculated, at 0 K. Heat that the spins carry is left out, and so is their scattering of phonons. That scattering would lower the lattice's part, above all where the spins are disordered. In r²SCAN+rVV10 the crystal has no gap, or one of under 0.1 eV. Heat that electrons carry, which is most of a good metal's, is left out, and so is their scattering of phonons. In our test, InAs, InSb and black phosphorus, whose calculated gaps are under 0.1 eV, came within 13% of their measured conductivities. Cu, TiC and θ-TaN came within 15% of the lattice's part in published calculations that have that scattering, but W was 4 times as high. Al was about 2 to 3.5 times as high as published even without it. TiN, HfN, TaC and NbC, which were checked for their high values, were 4 to 9 times as high as published lattice parts.", "The supercells' electrons are smeared by 0.2 eV, which weakens any anomaly that comes from the Fermi surface.", "Wavevectors q are in the reciprocal axes of the conventional cell.", "The values leave out spin–orbit coupling.", "The remaining notes are on the crystal's structure and ground state.", "r²SCAN+rVV10 can give a metal moments that are too large, or that the real one lacks, and can choose the wrong order."], "caution": "Some of these results are doubtful; see the notes after them.", "structure": {"cell": {"a": 6.026, "c": 11.99}, "sites": [["Cu", "4d", 0, 0.5, 0.25], ["Mn", "2a", 0, 0, 0], ["Al", "2b", 0, 0, 0.5], ["Te", "8i", 0.2464, 0.2464, 0.3682]], "relaxed_in": "r²SCAN+rVV10", "starting_structure": "a calculated one from the Alexandria database"}, "values": {"conductivity_W_per_m_K": null}, "ground_state": {"method": "r²SCAN+rVV10", "program": "dft", "energy_above_hull_meV_per_atom": 30, "magnetic_order": "ferromagnetic"}, "notes_on_the_results": {"notes": ["The conductivity isn't settled, since in displacements as large as thermal motion's at 600 K the cubic forces are 33.2% of the harmonic ones, and we trust force constants of the lattice at rest only up to 30%. Its phonons' widths are on average 4.5% of their frequencies. The fitted force constants give no imaginary phonon.", "The solution itself came to 3.22 W/(m K), as a mean over directions. That and the figures below may be far off, and count as no values. In our tests, crystals that were too anharmonic mostly came out at 0.4 to 0.9 times their measured conductivities, but CuI at 4 times. The force constants were fitted to the forces in 140 randomly displaced supercells, without the long-range forces of Born charges, which need a gap.", "By direction, the solution came to 3.23 W/(m K) in the plane of a and b, and 3.18 along c.", "The heat capacity is 1.50 MJ/(m³ K). In displacements as large as classical thermal motion's, the cubic forces are 33% of the harmonic ones. The strongest bonds set that figure, which says little of a loosely held atom. Over all the modes, most of which carry little heat, the phonons' widths are on average 4.5% of their frequencies, and would be 1.1% without four-phonon scattering. Four-phonon collisions make 33% of the scattering of those that carry the heat.", "Half of the heat is carried by phonons below 28 cm⁻¹, and nine tenths below 73, in a spectrum that reaches 310 and whose widest gap runs from 212 to 292. Half is carried by free paths of over 63 nm, in modes that hold 0.84% of the heat capacity. Half is carried by phonons that are faster than 1.8 km/s, and half by those that live longer than 32 ps. These medians follow whichever modes still carry the heat, so more scattering can raise them.", "By frequency, in steps of 10 cm⁻¹ from zero, the shares of the heat are 9, 23, 24, 16, 8, 4, 5, 3, 3 and 2%, with 4% above 100. By branch, counted from the lowest at each wavevector, the first 6 carry 28, 29, 23, 1, 2 and 3%, and the other 18 together 14%.", "These are the 8 modes with the largest shares of the heat on this mesh of 1,210 wavevectors, each with its number of equivalent wavevectors, its frequency, speed and lifetime, and their joint share: branch 3 at q = (1/11, 0, 0), ×4, 18 cm⁻¹, 3.5 km/s, 110 ps, 4.7%; branch 3 at q = (1/11, 0, 1/5), ×8, 28 cm⁻¹, 3.6 km/s, 49 ps, 4.2%; branch 2 at q = (1/11, 0, 0), ×4, 10 cm⁻¹, 1.9 km/s, 290 ps, 3.8%; branch 3 at q = (0, 0, 1/5), ×2, 19 cm⁻¹, 3.5 km/s, 120 ps, 2.9%; branch 2 at q = (1/11, 0, 1/5), ×8, 15 cm⁻¹, 1.9 km/s, 110 ps, 2.7%; branch 1 at q = (1/11, 0, 0), ×4, 10 cm⁻¹, 1.9 km/s, 190 ps, 2.6%; branch 3 at q = (1/11, 1/11, 0), ×4, 27 cm⁻¹, 3.7 km/s, 55 ps, 2.3%; branch 3 at q = (1/11, 1/11, 1/5), ×8, 34 cm⁻¹, 3.7 km/s, 29 ps, 2.3%. The modes nearest Γ also stand for the longer waves that the mesh misses, so their shares, and those of the lowest frequencies, depend on the mesh. The four-phonon rates are sampled at random, so the lifetime and share of a mode that is scattered mostly that way can be far off.", "It would be 55% higher without four-phonon scattering, 1% higher with one isotope of each element, and the same by relaxation times, which treat every collision as resisting the flow. Tunnelling between modes gives 4% of it, or 0.12 W/(m K), which is left out of the shares of the heat above. Our own correction for the longest sound waves, which phono3py's mesh samples poorly, gives 13% of the conductivity. In grains of 100 nm, whose walls scatter every phonon, it is 1.89 W/(m K), or 59% as much. That includes 0.12 W/(m K) of tunnelling, which was calculated again with the walls' scattering added to the modes' widths. Of the heat in those grains, tunnelling aside, half is carried below 37 cm⁻¹ and nine tenths below 89, and the lowest three branches carry 67%. With tunnelling, the conductivity within such a grain is 1.91 W/(m K) along a, 1.91 along b and 1.85 along c. Tunnelling isn't calculated again for the mean values without four-phonon scattering and with one isotope of each element, but is held at 0.12 W/(m K).", "By the fitted force constants, the lowest optical mode at Γ is 54 cm⁻¹, moving the atoms mostly perpendicular to c, with 63% of its kinetic energy on Te, 19% on Cu and 16% on Mn; and the lowest mode of the waves that double the cell, at q = (1/2, 0, 1/2), is 38 cm⁻¹, with 69% of its kinetic energy on Te and 24% on Cu. Under 40 cm⁻¹ the fit can be off by tens of cm⁻¹, and can hide a weak instability. A mode can be low because its atoms are heavy, so these shares needn't show which atom is held most loosely.", "At 600 K its phonons are strongly damped. Heat then also shifts their frequencies, which is left out, and can change the value by a third or more.", "A separate calculation of its harmonic spectrum, by frozen waves, found no imaginary mode at its own wavevectors."]}, "run_times": {"this_property": ["Drawing of randomly displaced supercells: 1 s on 4 vCPUs (AMD EPYC).", "r²SCAN+rVV10 single point, 144 runs (spin-polarised): from 26 s (24 atoms, 32 k-points) to 2.0 min (40 atoms, 60 k-points) on 16 vCPUs (AMD EPYC), summing to 2.1 h.", "phono3py and FourPhonon, phonon Boltzmann transport with three-phonon scattering and randomly sampled four-phonon processes, after a fit of force constants to given forces (8 atoms, 1,210 three-phonon q-points): 2.5 min on 16 vCPUs (AMD EPYC).", "Together these used 34 vCPU-hours."]}}